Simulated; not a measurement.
{"formula": "CsZnAs", "space_group": "P-6m2", "property": "band gap", "method": {"name": "HSE06, without phonons or spin–orbit coupling, but for the values that name the coupling", "program": "dft", "known_error": "In our tests on 150 semiconductors to which it gave 1 to 4 eV, HSE06 missed the measured gap by 0.3 eV on average, and was up to about 1 eV too narrow in ionic ones."}, "notes": ["In our tests on 16 gaps under 4 eV, HSE06 with the coupling was 0.2 eV narrower than measured on average, and it can be 1 eV narrower in an ionic crystal."], "caution": "The crystal's structure or ground state is in some doubt; see the notes after the results.", "values": {"band_gap_eV": 1.14, "gap_type": "indirect", "valence_top_at": "A", "conduction_bottom_at": "Γ", "least_direct_gap_eV": 1.21, "least_direct_gap_at": "Γ", "band_gap_with_spin_orbit_eV": 1.06}, "structure": {"cell": {"a": 4.222, "c": 5.825}, "sites": [["Cs", "1a", 0, 0, 0], ["Zn", "1d", "1/3", "2/3", 0.5], ["As", "1f", "2/3", "1/3", 0.5]], "relaxed_in": "r²SCAN+rVV10", "starting_structure": "a calculated one, made by putting other elements into a structure from the Materials Project or the Crystallography Open Database and relaxing it with the learned potential PET-OMat"}, "ground_state": {"method": "r²SCAN+rVV10", "program": "dft", "energy_above_hull_meV_per_atom": 0, "band_gap_eV": 0.78, "magnetic_order": "none"}, "notes_on_the_results": {"notes": ["The gap with spin–orbit coupling is HSE06's, less the 0.08 eV that the coupling takes from the gap in r²SCAN on this structure.", "The remaining notes are on the crystal's structure and ground state.", "Only estimates put some other structures of this formula higher, so one may still be lower. They rest partly on a stored DFT result in the DFT code's r²SCAN, shifted by a fit to the scale of the DFT code's r²SCAN+rVV10, and partly on a structure that a learned potential relaxed, and DFT didn't."]}, "run_times": {"this_property": ["HSE06 single point with band energies (3 atoms, 245 k-points, bands at 5 k-points): 26 s on 16 vCPUs (Intel Xeon).", "r²SCAN single point, 2 runs (3 atoms): 3 s (144 k-points) and 5 s (567 k-points) on 4 vCPUs.", "r²SCAN single point with band energies, 2 runs (3 atoms, 384 k-points): 5 s (bands at 12 k-points) and 6 s (bands at 130 k-points) on 4 vCPUs (AMD EPYC).", "r²SCAN+SOC single point with band energies (3 atoms, 245 k-points, with a search for the band edges over many further k-points): 8 s on 4 vCPUs (AMD EPYC).", "Together these used 8.7 vCPU-minutes.", "Of these, the runs added for a study of the band edges with spin–orbit coupling (methods run: r²SCAN, r²SCAN+SOC) used 1.8 vCPU-minutes.", "A calculation may also rest on runs that weren't added for it."]}}